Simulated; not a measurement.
{"formula": "MoNi9Sn2", "space_group": "P4/mmm", "property": "electric field gradients and quadrupole couplings", "method": {"name": "r²SCAN", "program": "our DFT code", "known_error": "In our tests on 74 crystals, none a known magnet or with a U, 83 quadrupole couplings lay typically 10% from the measured ones, but small ones can be far off, and in four salts with nearly degenerate d orbitals Fe's Mössbauer splittings were mostly 1.6 to 3 times too large."}, "notes": ["The gradients are for atoms at rest. Vzz is the tensor's principal value of largest size. A coupling is the size of eQVzz/h, for the isotope's tabulated quadrupole moment Q (Stone, IAEA, INDC(NDS)-0833, 2021). A site's number counts its element's sites in the structure's order.", "Spin–orbit coupling is left out, which can move the gradients at and beside Sn. In our tests it moved some heavy elements' by next to nothing, and Bi's in Bi₂Se₃ by over half.", "The gradient at Ni1, Ni2, Ni3 and Ni4 is less sure than the known error says. In our repeats of gradients over 0.3 × 10²¹ V/m² that passed our other checks, our DFT code's and VASP's sizes differed by over a quarter at 17 of 48 sites of Ni and 12 of 44 of Ir, against 4% of all others.", "The gradients are those of the magnetic state, whose order, uneven filling of the orbitals or slight distortion can give a site a gradient or an asymmetry that the structure's symmetry forbids. Where it makes a site's atoms differ, the largest is given. An NQR line leaves out the hyperfine field of that order, which would split it."], "caution": "Some of these results are doubtful; see the notes after them.", "values": {"sites": {"Mo": {"Vzz_1e21_V_per_m2": 4.24, "asymmetry": 0.0, "Vzz_axis": "along c", "isotope": "95Mo", "quadrupole_coupling_size_MHz": 2.26, "highest_NQR_line_MHz": 0.677}, "Ni1": {"Vzz_1e21_V_per_m2": -3.21, "asymmetry": 0.0, "isotope": "61Ni", "quadrupole_coupling_size_MHz": 12.6, "highest_NQR_line_MHz": 6.3}, "Ni2": {"Vzz_1e21_V_per_m2": -3.73, "asymmetry": 0.35, "isotope": "61Ni", "quadrupole_coupling_size_MHz": 14.6, "highest_NQR_line_MHz": 7.46}, "Ni3": {"Vzz_1e21_V_per_m2": -3.79, "asymmetry": 0.0, "isotope": "61Ni", "quadrupole_coupling_size_MHz": 14.9, "highest_NQR_line_MHz": 7.43}, "Ni4": {"Vzz_1e21_V_per_m2": -3.71, "asymmetry": 0.55, "isotope": "61Ni", "quadrupole_coupling_size_MHz": 14.6, "highest_NQR_line_MHz": 7.64}, "Sn": {"Vzz_1e21_V_per_m2": 1.29, "asymmetry": 0.0}}}, "structure": {"cell": {"a": 3.66, "c": 10.964}, "sites": [["Mo", "1a", 0, 0, 0], ["Ni", "1c", 0.5, 0.5, 0], ["Ni", "2e", 0, 0.5, 0.5], ["Ni", "2h", 0.5, 0.5, 0.328], ["Ni", "4i", 0, 0.5, 0.1564], ["Sn", "2g", 0, 0, 0.3321]], "relaxed_in": "r²SCAN", "starting_structure": "a calculated one from the Alexandria database"}, "ground_state": {"method": "r²SCAN", "program": "our DFT code", "energy_above_hull_meV_per_atom": 34, "magnetic_order": "ferromagnetic", "kind_of_order_is_decided_in_this_method": false}, "notes_on_the_results": {"notes": ["By Löwdin's projections, Mo's d orbitals hold 5.40 electrons, and dxy + dx²−y² − (dxz + dyz)/2 − dz² is +0.12, with z along the axis of Vzz. These counts move charge from anions to cations, so they compare only between sites with like neighbours, and to about 0.03 electron. A positive imbalance makes Vzz more positive, but uneven p orbitals, which aren't counted, often outweigh it.", "At Ni1, Ni2, Ni3, Ni4 and Sn, a coarser mesh of k-points may change the gradient by up to a quarter, or by 0.04 × 10²¹ V/m² where it is small.", "The remaining notes are on the crystal's structure and ground state.", "The magnetic order is undecided, since the lowest states are too close to rank with confidence. DFT often gives a metal weak moments that the real one lacks, so this one's may not be real."]}, "run_times": {"this_property": ["Our DFT code, r²SCAN single point with electric field gradients, 2 runs (12 atoms, spin-polarised): 48 s (588 k-points) and 87 s (1,152 k-points) on 16 vCPUs (AMD EPYC).", "Our DFT code, r²SCAN single point (12 atoms, 784 k-points, spin-polarised): 73 s on 16 vCPUs (AMD EPYC).", "Together these used 55 vCPU-minutes."]}}